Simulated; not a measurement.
{"formula": "HfSnS3", "space_group": "Pnma", "property": "Bader charges", "method": {"name": "r²SCAN+rVV10, with Bader's analysis of the density", "program": "our DFT code", "known_error": "In our tests on over 100 crystals, our DFT code's and VASP's mean charges of an element differed by 0.01 e in the median, and by about 0.3 e at most, in perchlorates, where our DFT code's match a calculation with all the electrons."}, "notes": ["Sites are numbered by element in the order of the structure's list, and are given only where an element's atoms differ by 0.05 e or more.", "A Bader charge is not an oxidation state: in a salt it's usually smaller, and in an alloy it also counts how the atoms share the space.", "Our own script averages the atoms' charges, and gives any maximum of the density on a bond between two like atoms of a non-metal or metalloid to those atoms.", "The values leave out spin–orbit coupling.", "The remaining notes are on the crystal's structure and ground state.", "The gap in r²SCAN+rVV10 is typically 20 to 30% too narrow, by our tests."], "values": {"mean_charges_e": {"Hf": 2.24, "Sn": 1.09, "S": -1.11}, "charges_of_unlike_sites_e": {"S1": -1.19, "S2": -1.12, "S3": -1.03}, "mean_basin_volumes_Å3": {"Hf": 12.2, "Sn": 24.3, "S": 27.3}}, "structure": {"cell": {"a": 9.232, "b": 3.694, "c": 13.888}, "sites": [["Hf", "4c", 0.1604, 0.25, 0.0498], ["Sn", "4c", 0.0439, 0.25, 0.6712], ["S", "4c", 0.0142, 0.25, 0.8933], ["S", "4c", 0.1723, 0.25, 0.4942], ["S", "4c", 0.2691, 0.25, 0.2158]], "relaxed_in": "r²SCAN+rVV10", "starting_structure": "a measured one from the Crystallography Open Database"}, "ground_state": {"method": "r²SCAN+rVV10", "program": "our DFT code", "energy_above_hull_meV_per_atom": 0, "magnetic_order": "none"}, "run_times": {"this_property": ["Our DFT code, r²SCAN+rVV10 single point with Bader charges (20 atoms, 84 k-points): 19 s on 16 vCPUs (AMD EPYC)."]}}